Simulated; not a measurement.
{"formula": "Y2Ir3PdGa4", "space_group": "P-4m2", "property": "Bader charges", "method": {"name": "r²SCAN, with Bader's analysis of the density", "program": "our DFT code", "known_error": "In our tests on over 100 crystals, our DFT code's and VASP's mean charges of an element differed by 0.01 e in the median, and by about 0.3 e at most, in perchlorates, where our DFT code's match a calculation with all the electrons."}, "notes": ["Sites are numbered by element in the order of the structure's list, and are given only where an element's atoms differ by 0.05 e or more.", "A Bader charge is not an oxidation state: in a salt it's usually smaller, and in an alloy it also counts how the atoms share the space.", "Our own script averages the atoms' charges, and gives any maximum of the density on a bond between two like atoms of a non-metal or metalloid to those atoms.", "Electrons between the atoms, as in an electride, count as an atom's unless the density has a maximum there.", "The values leave out spin–orbit coupling."], "values": {"mean_charges_e": {"Y": 1.86, "Ir": -1.53, "Pd": -0.66, "Ga": 0.38}, "charges_of_unlike_sites_e": {"Ir1": -1.18, "Ir2": -1.7, "Ga1": 0.46, "Ga2": 0.47, "Ga3": 0.3}, "mean_basin_volumes_Å3": {"Y": 15.4, "Ir": 24.9, "Pd": 19.0, "Ga": 13.7}}, "structure": {"cell": {"a": 4.151, "c": 10.413}, "sites": [["Y", "2g", 0, 0.5, 0.2491], ["Ir", "1a", 0, 0, 0], ["Ir", "2g", 0, 0.5, 0.6358], ["Pd", "1b", 0.5, 0.5, 0], ["Ga", "1c", 0.5, 0.5, 0.5], ["Ga", "1d", 0, 0, 0.5], ["Ga", "2g", 0, 0.5, 0.87]], "relaxed_in": "r²SCAN", "starting_structure": "a calculated one from the Alexandria database"}, "ground_state": {"method": "r²SCAN", "program": "our DFT code", "energy_above_hull_meV_per_atom": 21, "magnetic_order": "none"}, "run_times": {"this_property": ["Our DFT code, r²SCAN single point with Bader charges (10 atoms, 486 k-points): 47 s on 4 vCPUs (AMD EPYC)."]}}